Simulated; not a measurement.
{"formula": "BaCu2P2", "space_group": "I4/mmm", "property": "relaxed structure and formation energy", "method": {"name": "r²SCAN", "program": "dft", "known_error": "On compounds other than oxides and halides in our tests, it missed measured formation enthalpies by 0.06 eV per atom and volumes by 1.6% on average. Its competing phases and elements may have used any of our builds. Put on one zero, their energies agreed within 0.13 meV per atom in nine of ten, but about one magnetic run in fifty ended in another state."}, "notes": ["A learned potential took the relaxation's first steps, and DFT finished it. No distortion of lower symmetry was looked for, except any that an order of spins or orbitals brings, so the crystal may be unstable against one.", "The hull is built from a list of measured and predicted phases of these elements, in the same method. Most of those were relaxed by a learned potential and then loosely by DFT, which in a few left the potential's cell as it was.", "In our tests the cohesive energies of 22 transition metals missed by 0.4 eV per atom on average, and a compound carries its elements' errors in proportion.", "The states at the Fermi level are averaged over about 0.1 eV.", "The formation energy is relative to bcc Ba, fcc Cu and black P (measured enthalpies usually start from red P or else from white P, which lies higher)."], "caution": "Some of these results are doubtful; see the notes after them.", "values": {"formation_energy_eV_per_atom": -0.64, "energy_above_hull_meV_per_atom": 23, "cohesive_energy_eV_per_atom": 3.96, "band_gap_eV": 0.0, "states_at_fermi_level_per_eV_per_atom": 0.5, "unenhanced_sommerfeld_coefficient_mJ_per_K2_per_mol_of_atoms": 1.18, "density_g_per_cm3": 5.63, "volume_Å3_per_atom": 19.24, "magnetic_order": "none", "dimensions_of_bonding": 3, "is_polar": false, "nearest_neighbours_Å": {"Cu–P": 2.34, "Ba–P": 3.35}, "neighbours": {"Ba": "8 P at 3.35 Å [BaP₈ cube]", "Cu": "4 P at 2.34 Å and 4 Cu at 2.83 Å [CuP₄ tetrahedron, angles 106 to 117°]", "P": "4 Cu at 2.34 Å and 4 Ba at 3.35 Å"}, "shortest_distances_of_other_pairs_Å": {"Ba–Cu": 3.61, "Ba–Ba": 4.0}, "lowest_mixture_of_other_formulas": [{"formula": "Ba2Cu3P4", "space_group": "Ibam", "share_of_atoms": 0.72, "formation_energy_eV_per_atom": -0.73, "structure_is_from": "the Materials Project"}, {"formula": "BaCu4P2", "space_group": "Cmmm", "share_of_atoms": 0.28, "formation_energy_eV_per_atom": -0.491, "structure_is_from": "OQMD"}], "energy_above_that_mixture_meV_per_atom": 23}, "structure": {"cell": {"a": 3.998, "c": 12.032}, "sites": [["Ba", "2a", 0, 0, 0], ["Cu", "4d", 0, 0.5, 0.25], ["P", "4e", 0, 0, 0.3512]], "relaxed_in": "r²SCAN", "before_relaxation": {"source": "a calculated one from the Alexandria database", "space_group": "I4/mmm", "cell": {"a": 4.045, "c": 11.906}, "sites": [["Ba", "2a", 0, 0, 0], ["Cu", "4d", 0, 0.5, 0.25], ["P", "4e", 0, 0, 0.3535]]}}, "notes_on_the_results": {"notes": ["Through its 8 P, Ba shares faces with 4 Ba, edges with 4 Ba and 8 Cu, and corners with 16 Cu. Through its 4 P, Cu shares edges with 4 Ba and 4 Cu, and corners with 8 Ba and 4 Cu (Cu–P–Cu 117°).", "Learned potentials relaxed some other structures of this formula and put them higher, and DFT didn't calculate them, so one may still be lower. The nearest is in space group P4/nmm, and is estimated to lie about 55 meV per atom higher.", "The relaxed crystal is itself among the listed phases, one built by analogy with a form of BaCu₂As₂.", "No lower state came from starting with parallel or opposed spins."]}, "run_times": {"relaxation_and_ground_state": ["The learned potential PET-MAD, first guess at the structure, which DFT may not use (5 atoms): 10 s on 4 vCPUs (Intel Xeon).", "r²SCAN single point, 12 runs: from 8 s (5 atoms, 400 k-points, light settings) to 37 s (10 atoms, 200 k-points, spin-polarised, light settings) on 4 vCPUs (Intel Xeon), summing to 3.6 min.", "r²SCAN relaxation, 2 runs (5 atoms, 5 steps): 11 s (400 k-points) and 26 s (972 k-points) on 4 vCPUs (Intel Xeon).", "r²SCAN single point with band energies (5 atoms, 512 k-points, bands at 210 k-points): 26 s on 4 vCPUs (Intel Xeon).", "Together these used 19 vCPU-minutes."]}}